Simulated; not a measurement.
{"formula": "Mg8RuPt2", "space_group": "Immm", "property": "Bader charges", "method": {"name": "r²SCAN, with Bader's analysis of the density", "program": "our DFT code", "known_error": "In our tests on over 100 crystals, our DFT code's and VASP's mean charges of an element differed by 0.01 e in the median, and by about 0.3 e at most, in perchlorates, where our DFT code's match a calculation with all the electrons."}, "notes": ["Sites are numbered by element in the order of the structure's list, and are given only where an element's atoms differ by 0.05 e or more.", "A Bader charge is not an oxidation state: in a salt it's usually smaller, and in an alloy it also counts how the atoms share the space.", "Our own script averages the atoms' charges, and gives any maximum of the density on a bond between two like atoms of a non-metal or metalloid to those atoms.", "Electrons between the atoms, as in an electride, count as an atom's unless the density has a maximum there.", "The values leave out spin–orbit coupling."], "structure": {"cell": {"a": 4.382, "b": 7.354, "c": 12.159}, "sites": [["Mg", "4g", 0, 0.3097, 0], ["Mg", "4i", 0, 0, 0.1408], ["Mg", "8l", 0, 0.2174, 0.3456], ["Ru", "2b", 0, 0.5, 0.5], ["Pt", "4j", 0.5, 0, 0.3004]], "relaxed_in": "r²SCAN", "starting_structure": "a calculated one from the Alexandria database"}, "values": {"mean_charges_e": {"Mg": 1.49, "Ru": -4.57, "Pt": -3.68}, "charges_of_unlike_sites_e": {"Mg1": 1.45, "Mg2": 1.5, "Mg3": 1.51}, "mean_basin_volumes_Å3": {"Mg": 6.7, "Ru": 51.9, "Pt": 45.3}}, "ground_state": {"method": "r²SCAN", "program": "our DFT code", "energy_above_hull_meV_per_atom": 58, "magnetic_order": "none"}, "run_times": {"this_property": ["Our DFT code, r²SCAN single point with Bader charges (11 atoms, 480 k-points): 37 s on 4 vCPUs (AMD EPYC)."]}}